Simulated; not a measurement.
{"formula": "Li3B5O8(OH)2", "space_group": "P4_12_12", "property": "orbital make-up of the electronic states", "method": {"name": "r²SCAN, with Löwdin's projections of the states", "program": "our DFT code", "known_error": "In our tests on 61 crystals, our DFT code and VASP agreed within 0.05 eV on a centre and 1 point on a share nine times in ten, but another choice of orbitals often changes a share by 10 to 60% of itself, and typically moves a centre by 0.1 eV, or by 0.3 for an early metal's d and 0.7 for a metal's p."}, "notes": ["Our DFT code projects the states on free atoms' orbitals, made orthogonal by Löwdin's method, and our own script averages over energy, so counts and shares are approximate.", "A shell's centre is the mean energy of the middle 80% of its filled states, over all its element's atoms, and its marks are the means around their 10% and 90% points. Its count includes its share of the bonds, so a formally empty shell has one too.", "What a shell has below the lowest energy that is counted, as in the 2s bands of N, O and F, is left out, so its count can be short.", "Energies are from the valence-band top, and states are counted down to −12 eV. A shell may have gaps between its marks, so its centre is a mean and needn't be a level. Weight in a distant band can pull a mark far out, and the centre too.", "The shares of the highest filled and the lowest empty state are means over any states that are degenerate with them. Those within 0.3 eV can differ, since a flatter band nearby can outweigh that state.", "The remaining notes are on the crystal's structure and ground state.", "The gap in r²SCAN is typically 20 to 30% too narrow, by our tests."], "caution": "Some of these results are doubtful; see the notes after them.", "structure": {"cell": {"a": 6.823, "c": 14.522}, "sites": [["Li", "4a", 0.195, 0.195, 0], ["Li", "8b", 0.1359, 0.8492, 0.843], ["H", "8b", 0.0085, 0.4057, 0.2353], ["B", "4a", 0.9378, 0.9378, 0], ["B", "8b", 0.0069, 0.7468, 0.1434], ["B", "8b", 0.24, 0.2512, 0.7725], ["O", "8b", 0.0387, 0.2665, 0.2382], ["O", "8b", 0.05, 0.3083, 0.7295], ["O", "8b", 0.0951, 0.8547, 0.5197], ["O", "8b", 0.1266, 0.1759, 0.5822], ["O", "8b", 0.1983, 0.7217, 0.1207]], "relaxed_in": "r²SCAN", "starting_structure": "a measured one from the Crystallography Open Database"}, "values": {"filled_shells": {"H 1s": {"electrons_per_atom": 0.4, "centre_eV": -5.98, "lower_mark_eV": -7.8, "upper_mark_eV": -3.1}, "B 2p": {"electrons_per_atom": 1.1, "centre_eV": -5.04, "lower_mark_eV": -7.2, "upper_mark_eV": -2.3}, "O 2p": {"electrons_per_atom": 5.0, "centre_eV": -2.94, "lower_mark_eV": -7.0, "upper_mark_eV": -0.5}}, "shares_within_0.3_eV_of_the_valence_band_top_percent": {"O 2p": 97, "B 2p": 1, "the rest": 2}, "shares_within_0.3_eV_of_the_conduction_band_bottom_percent": {"H 1s": 9, "O 2p": 4, "B 2p": 2, "the rest": 85}, "shares_of_the_highest_filled_state_percent": {"O 2p": 98, "B 2p": 1, "the rest": 2}, "shares_of_the_lowest_empty_state_percent": {"H 1s": 9, "O 2p": 2, "B 2p": 1, "the rest": 87}}, "ground_state": {"method": "r²SCAN", "program": "our DFT code", "energy_above_hull_meV_per_atom": 0, "magnetic_order": "none"}, "notes_on_the_results": {"notes": ["The rest of the states lies in shells that aren't named, such as most elements' outer s, or in no orbital, as between the atoms. At the conduction-band bottom it is so large that the named shells are a poor description. Most metals' empty p shells aren't projected on, so their neighbours' counts and shares take in part of that weight."]}, "run_times": {"this_property": ["Our DFT code, r²SCAN single point with density of states (80 atoms, 48 k-points, 256-point k-mesh for the density of states): 2.4 min on 16 vCPUs (AMD EPYC)."]}}